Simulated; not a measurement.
{"formula": "SrIn2O4", "space_group": "Pnma", "property": "point defect", "of": {"defect": "interstitial Sr"}, "method": {"name": "r²SCAN supercell at one k-point, searched from several starting structures in PBEsol, relaxed in VASP, given its energies by single points in our DFT code, corrected for its size, and set against HSE06's band edges, with VASP's changes of energy in a larger supercell of 168 atoms", "program": "VASP 6.6.1 for the supercells' structures, with our DFT code for their energies, our DFT code for the band edges and the permittivity, and pydefect 0.10.1 for the correction", "known_error": "This sort of defect wasn't checked systematically, but donors' levels deeper than 0.1 eV were 0.4 eV from measured ones on average, and anion vacancies' 0.6 eV; formation energies were 0.5 eV off for Schottky and Frenkel pairs, nearly all in halides, and a like calculation of neutral oxygen vacancies was 0.8 eV off; those tests had no larger supercell. All those tests but the oxygen vacancies' had VASP's energies for the supercells, and not our DFT code's. The cells weren't relaxed again in our DFT code, which would usually change the energies only slightly."}, "notes": ["Charges from +2 to 0 were calculated, in a supercell of 84 atoms whose images lie 9.8 Å apart. There, at one mean-value k-point, away from Γ, VASP relaxed 25 defect structures with PBEsol, and then, with r²SCAN, the best at each charge that the defect held. A relaxation stops, often at its first step in the second functional, once it is predicted to gain under 4 meV more in the first or 8 meV in the second, and that gain is counted. One that runs out of steps may have up to 50 meV left. The size correction (after Kumagai and Oba) uses a static permittivity of 12.5 to 14.5 by axis.", "O₂ is taken as no richer than at 1000 K and 1 bar, and all else is at 0 K.", "Only its likeliest places were calculated, so a lower one may have been missed. Only the nearest neighbours are listed, so longer bonds may be left out. HSE06 often makes so wide a gap too narrow, by a few tenths of an eV or, in the widest, by over 2 eV, so levels may lie further from one edge or both than is given, and one just inside the true gap may be missed. The edges' error also passes into the formation energies of charged states, and of those with a shallow or localised carrier.", "The remaining notes are on the crystal's structure and ground state.", "The gap in r²SCAN is typically 20 to 30% too narrow, by our tests."], "caution": "Some of these results are doubtful; see the notes after them.", "values": {"host_band_gap_eV": 3.46, "stable_charges": [2, 1], "further_charges_may_be_stable": true, "transition_levels": [{"charges": "+2/+1", "above_valence_band_eV": null, "below_conduction_band_eV": null}], "formation_energy_with_fermi_level_at_valence_band_top_eV": {"+2": 0.56, "+1": null}, "formation_energy_with_fermi_level_in_mid_gap_eV": 4.02, "growth_for_these_energies": {"favours_the_defect": "most", "chemical_potentials_from_elements_at_0_K_eV": {"Sr": -2.7}, "in_equilibrium_with": ["elemental In", "solid SrO from the Materials Project"]}, "opposite_growth": {"chemical_potentials_from_elements_at_0_K_eV": {"Sr": -5.34}, "in_equilibrium_with": ["O₂ gas at 1000 K and 1 bar", "solid In₂O₃ from the Materials Project"], "adds_to_formation_energy_eV": 2.64}, "unpaired_electrons": {"+2": 0, "+1": 1}}, "structure": {"cell": {"a": 9.85, "b": 3.276, "c": 11.531}, "sites": [["Sr", "4c", 0.2442, 0.25, 0.1526], ["In", "4c", 0.0695, 0.25, 0.3887], ["In", "4c", 0.0812, 0.25, 0.8939], ["O", "4c", 0.0805, 0.25, 0.5745], ["O", "4c", 0.2933, 0.25, 0.8334], ["O", "4c", 0.3792, 0.25, 0.5211], ["O", "4c", 0.4773, 0.25, 0.2828]], "relaxed_in": "r²SCAN", "starting_structure": "a measured one from the Crystallography Open Database"}, "ground_state": {"method": "r²SCAN", "program": "our DFT code", "energy_above_hull_meV_per_atom": 0, "magnetic_order": "none"}, "notes_on_the_results": {"notes": ["Aligned by the mean electrostatic potential, HSE06's valence-band top lies 0.72 eV below r²SCAN's, and its conduction-band bottom 0.15 eV above r²SCAN's, whose gap is 2.60 eV with the supercell's settings. Unless it is said below, a deep level stays put while those edges move, so its depth changes by that edge's shift.", "The formation energies and levels are from single points in our DFT code with r²SCAN, at the same k-point, on the structures that VASP relaxed: the perfect cell's and the defect's at a charge of +2, and also as the trapped electron distorts it. The elements' energies are our DFT code's too, as the chemical potentials are. The structures, the spins, the orbitals that decide which states count, the band masses, the changes in the larger supercell and the relaxation that follows a capture are VASP's. So are r²SCAN's own gap and band edges above.", "With r²SCAN, VASP also relaxed the states that are stable or nearly so in a larger supercell, of 168 atoms whose images lie 13.9 Å apart, and corrected them likewise. That changed their energies by −0.17 eV at +2 and −0.26 eV at +1 with the electron trapped. The results include those changes, while the structures, the relaxation that follows a capture and any other state's energy are the first cell's. Counting from the valence-band top, the first cell alone gave (+2/+1) at 3.09 eV; (+1/0) not settled. Not all of that is settled. A still larger cell might move the formation energy by up to as much again, either way.", "It isn't known whether the defect can turn negative.", "At a charge of +2, it has 5 O at 2.20 to 2.34 Å and 1 Sr at 2.64 Å, and one Sr atom has moved 0.7 Å away from it. At a charge of +1 the defect has the localised electron. 37% of its orbital is on one In, with 22% in all on two O and 7% on one Sr nearby. The In's 6 bonds to O, of 2.05 to 2.58 Å, lengthen by between 0.00 and 0.66 Å. The In moves 0.53 Å relative to those neighbours.", "From its element at 0 K, whatever else that would form, it costs 2.70 eV less.", "The following capture's numbers are only for information, and aren't settled, since the energy of one of its two charges isn't. At a charge of +1 the defect can capture a hole from the valence-band top, which frees 2.99 eV. The atoms then move, by 7.7 amu^½ Å in mass-weighted distance, and give 1.11 eV to phonons, so the emission peaks at 1.88 eV. Of that relaxation, 0.28 eV is the correction for the cell's size, mostly for the ions' polarisation beyond it. The motion and its forces are only those within the cell. By the forces that set off that motion, the phonons' mean energy is 46 meV, and so the Huang–Rhys factor is 24. That makes the band 0.53 eV wide at half its height in the cold, and 0.63 eV at 300 K. The two states' parabolas cross 0.80 eV up, which is the classical barrier to capture without light. Any error in HSE06's gap passes into these energies.", "At a charge of +1 the electron is loosely trapped. In our tests such ones came out up to 1.1 eV deeper than in HSE06, so that charge's energy and levels aren't settled. Whether a charge more negative than +1 is stable isn't known, since that turns on an energy that this method can't give.", "These numbers aren't settled, and are only for information. With the Fermi level at the valence-band top, the formation energy came out at 3.55 eV at a charge of +1 and 6.99 eV or less at 0. A bound isn't a run's energy, but that of the next charge with a weakly bound carrier added. A localised carrier's energy is from an orbital of the distorted cell without it, and moves with its band edge from r²SCAN to HSE06. Counted from the valence-band top, the runs put the level (+2/+1) at 2.99 eV."]}, "run_times": {"this_property": ["Our DFT code, r²SCAN single point, 4 runs: from 14 s (28 atoms, 24 k-points) to 30 s (85 atoms, 1 k-point, charged cell) on 4 vCPUs (Intel Xeon), summing to 88 s.", "Our DFT code, HSE06 single point with band energies (28 atoms, 24 k-points, bands at 7 k-points): 2.5 min on 16 vCPUs (AMD EPYC).", "Our DFT code, r²SCAN single point with band energies, 2 runs (28 atoms, 81 k-points): 41 s (bands at 4 k-points) and 66 s (bands at 13 k-points) on 4 vCPUs (Intel Xeon).", "Our DFT code, r²SCAN DFPT Γ-point phonons, permittivity and Born charges with their ground state (28 atoms, 48 k-points, further k-points of its own for the field's response): 22 min on 4 vCPUs (Intel Xeon Platinum 8259CL).", "pydefect, finite-size charge corrections, 22 runs: 2 to 6 s each on 4 vCPUs (AMD EPYC), summing to 65 s.", "Its runs, timed or not, include those on the perfect crystal, and any on an element, but not those behind its hull of competing phases."]}}